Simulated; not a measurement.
{"formula": "LaAlO3", "space_group": "R-3c", "property": "relaxed structure and ground state", "method": {"name": "rev-vdW-DF2", "program": "VASP 6.6.1", "in_general": "The crystal is relaxed with density functional theory in VASP, a plane-wave PAW code, using rev-vdW-DF2, a nonlocal van der Waals functional, with spin. DFT starts from a learned potential's guess (PET-MAD or PET-OMat) where that lies near the starting structure, and from the starting structure too where the guess goes far. A few collinear magnetic orders are tried wherever a moment survives, and the relaxation keeps the starting symmetry unless such an order lowers it. All this is at 0 K, for perfectly ordered crystals, without zero-point energy, spin–orbit coupling or a Hubbard U. VASP gives the energies, forces and stresses, and our own optimiser moves the atoms and the cell, with the stress corrected for the finite cutoff."}, "structure": {"cell": {"a": 5.381, "c": 13.123}, "sites": [["La", "6a", 0, 0, 0.25], ["Al", "6b", 0, 0, 0], ["O", "18e", 0.4658, 0, 0.25]], "relaxed_in": "rev-vdW-DF2", "starting_structure": "a measured one from the Crystallography Open Database", "before_relaxation": {"space_group": "R-3c", "cell": {"a": 5.36, "c": 13.086}, "sites": [["La", "6a", 0, 0, 0.25], ["Al", "6b", 0, 0, 0], ["O", "18e", 0.4719, 0, 0.25]]}}, "values": {"volume_Å3_per_atom": 10.97, "density_g_per_cm3": 6.48, "formation_energy_eV_per_atom": -3.532, "band_gap_eV": 3.95, "least_direct_gap_eV": 4.0, "magnetic_order": "none"}, "measured": ["Measured at an unlisted temperature: a = 5.360 Å and c = 13.086 Å (Journal of Physics: Condensed Matter 12, 349, 2000; COD 1521190). The relaxed volume is 1.1% larger. In the measured cell, the relaxed fractional coordinates put every atom within 0.04 Å of its measured place."], "notes_on_the_results": {"notes": ["Relaxed LaAlO₃: space group R-3c, 10 atoms in the primitive cell, 10.97 Å³ per atom, 6.48 g/cm³", "Neighbours: La has 12 O (3 at 2.51, 6 at 2.69 and 3 at 2.87 Å) [LaO₁₂ cuboctahedron]. Al has 6 O at 1.91 Å [AlO₆ octahedron]. O has 2 Al at 1.91 Å (169° apart) and 4 La (1 at 2.51, 2 at 2.69 and 1 at 2.87 Å). The shortest La–Al distance is 3.28 Å, La–La 3.80 Å and Al–Al 3.80 Å.", "Formation energy: −3.532 eV per atom, from double hcp La (space group P6_3/mmc), fcc Al (space group Fm-3m) and O₂ molecules.", "Magnetism: no moments survive from a start with parallel spins.", "Band gap (rev-vdW-DF2): 3.95 eV, indirect, from the zone-boundary point k = (0, 0.5, 1) to Γ. The least direct gap is 4.00 eV, at Γ. Here k is in the reciprocal axes of the conventional cell."]}, "run_times": {"this_calculation": ["VASP, rev-vdW-DF2 single point, 2 runs (10 atoms): 34 s (50 k-points, spin-polarised, light settings) and 69 s (6×6×6 k-mesh) on 16 vCPUs (AMD EPYC).", "The learned potential PET-OMat, finite-difference Hessian to precondition DFT's relaxation (10 atoms): 18 s on 4 vCPUs (AMD EPYC).", "VASP, rev-vdW-DF2 relaxation (10 atoms, 50 k-points, 8 steps): 3.7 min on 16 vCPUs (Intel Xeon).", "VASP, rev-vdW-DF2 single point with band energies (10 atoms, 108 k-points, bands at 81 k-points): 85 s on 16 vCPUs (Intel Xeon).", "Together these used 1.8 vCPU-hours."]}}